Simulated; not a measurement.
{"formula": "SrZnAsF", "space_group": "P4/nmm", "property": "point defect", "of": {"defect": "Al on Zn's site"}, "method": {"name": "r²SCAN supercell at one k-point, searched from several starting structures in PBEsol, corrected for its size, and set against HSE06's band edges", "program": "VASP 6.6.1, with our DFT code for the band edges and the permittivity, and pydefect 0.10.1 for the correction", "known_error": "Twenty donors' levels were 0.15 eV from measured ones on average, but the seven deeper than 0.1 eV were 0.4 off and the worst 1.4; formation energies were 0.5 eV off for Schottky and Frenkel pairs, nearly all in halides, and a like calculation of neutral oxygen vacancies was 0.8 eV off."}, "notes": ["Charges from +1 to −1 were calculated, in a supercell of 64 atoms whose images lie 11.6 Å apart. There, at one mean-value k-point, away from Γ, VASP relaxed eight defect structures with PBEsol, and then, with r²SCAN, the best at each charge that the defect held. A relaxation stops, often at its first step in the second functional, once it is predicted to gain under 4 meV more in the first or 8 meV in the second, and that gain is counted. One that runs out of steps may have up to 50 meV left. The size correction (after Kumagai and Oba) uses a static permittivity of 13.1 to 17.0 by axis.", "Only the nearest neighbours are listed, so longer bonds may be left out."], "caution": "Some of these results are doubtful; see the notes after them.", "structure": {"origin_choice": 2, "cell": {"a": 4.099, "c": 9.124}, "sites": [["Sr", "2c", 0.25, 0.25, 0.3468], ["Zn", "2a", 0.75, 0.25, 0], ["As", "2c", 0.25, 0.25, 0.8318], ["F", "2b", 0.75, 0.25, 0.5]], "relaxed_in": "r²SCAN", "starting_structure": "a calculated one from the Materials Project"}, "values": {"host_band_gap_eV": 1.5, "stable_charges": [1, 0], "further_charges_may_be_stable": true, "transition_levels": [{"charges": "+1/0", "above_valence_band_eV": 1.49, "below_conduction_band_eV": 0.01, "kind": "shallow donor"}], "formation_energy_with_fermi_level_at_valence_band_top_eV": {"+1": -0.68, "0": 0.81}, "formation_energy_with_fermi_level_in_mid_gap_eV": 0.07, "growth_for_these_energies": {"favours_the_defect": "most", "chemical_potentials_from_elements_at_0_K_eV": {"Al": -0.22, "Zn": -0.08}, "in_equilibrium_with": ["solid SrF₂ from the Materials Project", "solid AlAs from the Materials Project", "solid Sr₄Zn₅₁ from the Materials Project", "solid Sr₃Al₂As₄ from the Materials Project"]}}, "ground_state": {"method": "r²SCAN", "program": "our DFT code", "energy_above_hull_meV_per_atom": 0, "magnetic_order": "none"}, "notes_on_the_results": {"notes": ["Aligned by the mean electrostatic potential, HSE06's valence-band top lies 0.22 eV below r²SCAN's, and its conduction-band bottom 0.21 eV above r²SCAN's, whose gap is 1.07 eV with the supercell's settings. Unless it is said below, a deep level stays put while those edges move, so its depth changes by that edge's shift.", "The level (+1/0) is shallow: no deeper state of its electron was found by a search that began in PBEsol, and a hydrogen-like model with a calculated band mass of 0.25 free-electron masses binds it by roughly 0.014 eV.", "At a charge of +1, it has 4 As at 2.50 Å and 4 Zn at 2.96 Å, where Zn had 4 As at 2.56 Å and 4 Zn at 2.90 Å.", "At a charge of −1 the extra electrons spread widely from each of the search's usual starting structures that settled in PBEsol, whose conduction band lies too low. So three distorted starting structures were relaxed again at a k-point where that band lies 0.83 eV higher. The lowest structure that kept those electrons localised gave no such state back at the usual k-point, with its atoms held. A DX centre isn't ruled out.", "F₂ is taken as no richer than at 1000 K and 1 bar, and all else is at 0 K. With the Fermi level less than 0.68 eV above the valence-band top its energy is below zero, so it would form until it had pushed the Fermi level back.", "The remaining notes are on the crystal's structure and ground state.", "At its size, the gap in r²SCAN is typically 20 to 40% too narrow, by our tests, and can be under half the real one."]}, "run_times": {"this_property": ["Our DFT code, r²SCAN single point (8 atoms, 64 k-points): 6 s on 4 vCPUs (AMD EPYC).", "Our DFT code, HSE06 single point (8 atoms, 147 k-points): 24 s on 16 vCPUs (AMD EPYC).", "Our DFT code, r²SCAN single point with band energies (8 atoms, 128 k-points, bands at 4 k-points): 12 s on 4 vCPUs (Intel Xeon).", "Our DFT code, r²SCAN DFPT Γ-point phonons, permittivity and Born charges with their ground state (8 atoms, 144 k-points, 1,152-point k-mesh for the density and further k-points of its own for the field's response): 74 s on 16 vCPUs (AMD EPYC).", "pydefect, finite-size charge corrections, 8 runs: 2 s each on 4 vCPUs (Intel Xeon), summing to 16 s.", "Its runs, timed or not, include those on the perfect crystal, and any on an element, but not those behind its hull of competing phases."]}}